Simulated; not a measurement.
{"formula": "PtAu2Sn6", "space_group": "P-31m", "property": "Mössbauer parameters", "of": {"nucleus": "197Au"}, "method": {"name": "r²SCAN", "program": "dft", "known_error": "Those of linear gold(I) were 11 to 38% too small, and those of square-planar gold(III) up to 1.9 mm/s off, most of all where the measured one is near zero."}, "notes": ["Spin–orbit coupling is left out, which can move the gradients at and beside Pt, Au and Sn. In our tests it moved some heavy elements' by next to nothing, and Bi's in Bi₂Se₃ by over half.", "The line was fitted to shifts from −1.47 to +2.45 mm/s, so one outside that range may be further off.", "The remaining notes are on the crystal's structure and ground state.", "r²SCAN puts grey tin, the reference for Sn, about 0.1 eV per atom too far below white tin, the metal (against the real difference in Mehl et al., arXiv:2010.07168). So a metal's formation energy can be about 0.1 eV too high for each Sn atom, as our fit to measured intermetallics also finds, with a wide scatter. That changes its energy above the hull only where elemental Sn is a competing phase."], "values": {"sites": {"Au": {"isomer_shift_mm_per_s": null, "quadrupole_splitting_mm_per_s": -0.41, "Vzz_1e21_V_per_m2": -3.9, "asymmetry": 0, "Vzz_axis": "along c"}}}, "structure": {"cell": {"a": 6.92, "c": 5.477}, "sites": [["Pt", "1a", 0, 0, 0], ["Au", "2d", "1/3", "2/3", 0.5], ["Sn", "6k", 0.3526, 0, 0.2082]], "relaxed_in": "r²SCAN", "starting_structure": "a calculated one from the Alexandria database"}, "ground_state": {"method": "r²SCAN", "program": "dft", "energy_above_hull_meV_per_atom": 56, "magnetic_order": "none"}, "notes_on_the_results": {"notes": ["The parameters are for atoms at rest. Velocities are for the γ ray of 77.3 keV. The splitting has the sign of eQVzz, for the ground level's tabulated quadrupole moment Q of +547 mb (Stone, IAEA, INDC(NDS)-0833, 2021).", "At Au the isomer shift comes out as +4.45 mm/s.", "At Au, a coarser mesh of k-points changes the quadrupole splitting by 0.03 mm/s.", "By Löwdin's projections in the DFT code, Au's d orbitals hold 9.56 electrons, and dxy + dx²−y² − (dxz + dyz)/2 − dz² is +0.01, with z along the axis of Vzz. These counts move charge from anions to cations, so they compare only between sites with like neighbours, and to about 0.03 electron. A positive imbalance makes Vzz more positive, but uneven p orbitals, which aren't counted, often outweigh it.", "The isomer shift is against a source in Pt, from the density at the nucleus by a straight line that is fitted to the measured shifts of 12 sites. It misses those by nearly a fifth of their range, so the shift isn't given as a value."]}, "run_times": {"this_property": ["r²SCAN single point with electric field gradients (9 atoms, 2,160 k-points): 92 s on 4 vCPUs (Intel Xeon).", "r²SCAN single point with electric field gradients on a coarser k-mesh as a check (9 atoms, 972 k-points): 92 s on 4 vCPUs (Intel Xeon).", "r²SCAN single point (9 atoms, 576 k-points): 36 s on 4 vCPUs (AMD EPYC).", "Together these used 15 vCPU-minutes."]}}